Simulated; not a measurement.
{"formula": "CePtZn", "space_group": "Pnma", "property": "Bader charges", "method": {"name": "r²SCAN, with Bader's analysis of the density", "program": "our DFT code", "known_error": "In our tests on over 100 crystals, our DFT code's and VASP's mean charges of an element differed by 0.01 e in the median, and by about 0.3 e at most, in perchlorates, where our DFT code's match a calculation with all the electrons."}, "notes": ["A Bader charge is not an oxidation state: in a salt it's usually smaller, and in an alloy it also counts how the atoms share the space.", "Our own script averages the atoms' charges, and gives any maximum of the density on a bond between two like atoms of a non-metal or metalloid to those atoms.", "Electrons between the atoms, as in an electride, count as an atom's unless the density has a maximum there.", "The values leave out spin–orbit coupling.", "The remaining notes are on the crystal's structure and ground state.", "r²SCAN leaves the 4f electron of trivalent Ce at the Fermi level, which can make an insulator a metal. A partly filled 4f shell has several states in r²SCAN, and a calculation can end in one that is up to 0.1 eV per atom above the lowest.", "r²SCAN can give a metal moments that are too large, or that the real one lacks, and can choose the wrong order."], "caution": "The crystal's structure or ground state is in some doubt; see the notes after the results.", "values": {"mean_charges_e": {"Ce": 1.48, "Pt": -1.55, "Zn": 0.07}, "mean_basin_volumes_Å3": {"Ce": 20.2, "Pt": 26.1, "Zn": 15.4}}, "structure": {"cell": {"a": 7.047, "b": 4.337, "c": 8.084}, "sites": [["Ce", "4c", 0.0327, 0.25, 0.1934], ["Pt", "4c", 0.2642, 0.25, 0.8889], ["Zn", "4c", 0.1477, 0.25, 0.5675]], "relaxed_in": "r²SCAN", "starting_structure": "a calculated one from the Materials Project"}, "ground_state": {"method": "r²SCAN", "program": "our DFT code", "energy_above_hull_meV_per_atom": 0, "magnetic_order": "ferromagnetic", "kind_of_order_is_decided_in_this_method": false}, "notes_on_the_results": {"notes": ["The remaining notes are on the crystal's structure and ground state.", "Learned potentials relaxed some other structures of this formula and put them higher, and DFT didn't calculate them, so one may still be lower.", "The magnetic order is undecided, since the lowest states are too close to rank with confidence."]}, "run_times": {"this_property": ["Our DFT code, r²SCAN single point with Bader charges (12 atoms, 360 k-points, spin-polarised): 7.3 min on 16 vCPUs (AMD EPYC)."]}}